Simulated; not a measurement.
{"formula": "RbTlNpF6", "space_group": "P-31c", "property": "refractive index and optical absorption", "method": {"name": "r²SCAN by independent particles, moved to HSE06's gap, without excitons, local fields, phonons or spin–orbit coupling", "program": "dft", "known_error": "We have no test on magnets, and in our tests on 54 other crystals with direct gaps over 1.2 eV, it missed the refractive index measured below the gap by 3% on average."}, "notes": ["Spin–orbit coupling, which is left out, splits a partly filled f shell, and may change the gap and this spectrum markedly.", "The onsets share the error of HSE06's gap. We have no test on such magnets, and in our tests on four magnetic dioxides of actinides HSE06 missed the measured gap by 0.3 eV on average.", "The remaining notes are on the crystal's structure and ground state.", "A partly filled 5f shell has several states in r²SCAN, and a calculation can end in one that is up to 0.1 eV per atom above the lowest, with another gap and another ranking of the magnetic orders.", "The ground state's moments on neptunium are the spins alone, without the orbital moments that spin–orbit coupling brings. The real moments on neptunium, and their order, may be quite different, or they may vanish.", "r²SCAN puts the filled 5f levels of neptunium too high and the empty ones too low, so the real gap may be much wider than r²SCAN's, as it was by 1.5 to 2 eV in our tests of three dioxides.", "With spin–orbit coupling a gap in r²SCAN is usually too narrow, so it needn't be nearer the real one than the gap without.", "r²SCAN can choose the wrong magnetic order, or give one to a crystal that really has none."], "caution": "Some of these results are doubtful; see the notes after them.", "structure": {"cell": {"a": 6.937, "c": 9.07}, "sites": [["Rb", "2c", "1/3", "2/3", 0.25], ["Tl", "2b", 0, 0, 0], ["Np", "2d", "2/3", "1/3", 0.25], ["F", "12i", 0.0715, 0.3997, 0.6218]], "relaxed_in": "r²SCAN", "starting_structure": "a calculated one from the Alexandria database"}, "values": {"refractive_index_at_long_wavelengths": 1.53, "electronic_permittivity": 2.36, "refractive_index_at_589_nm": 1.55, "refractive_index_at_589_nm_by_polarisation": {"across c": 1.55, "along c": 1.54}, "birefringence_at_long_wavelengths": 0.015, "birefringence_at_589_nm": 0.014, "abbe_number": 57, "onset_of_direct_absorption_at_1_per_μm_eV": 6.37, "onset_above_band_gap_eV": 2.23, "onset_of_direct_absorption_at_10_per_μm_eV": 6.66, "direct_absorption_at_589_nm_per_μm": 0, "efficiency_of_an_ideal_solar_cell_0.5_μm_thick_by_direct_absorption_percent": 0.0}, "ground_state": {"method": "r²SCAN", "program": "dft", "energy_above_hull_meV_per_atom": 60, "magnetic_order": "antiferromagnetic"}, "notes_on_the_results": {"notes": ["Every transition is moved up by 2.15 eV, which makes the least direct gap 4.14 eV, as in HSE06. That is also its band gap.", "The transition across r²SCAN's least direct gap is forbidden or nearly so: its Kane energy 2|p|²/m is under 0.01 eV. The first transition at that point whose mean Kane energy is 1 eV or more lies 2.88 eV higher.", "Direct absorption that is under 1 per μm, but can still matter in a thick piece, begins at the least direct gap of 4.14 eV.", "The polarisations' onsets lie close together: their spread, from where one reaches 1 per μm to where all do, is 0.06 eV.", "Up to 11 eV, the mean ε₂, smoothed by 0.1 eV, has peaks of 0.43 at 6.7 eV, 1.0 at 7.3 eV, 1.4 at 8.4 eV and 4.8 at 9.7 eV.", "The shift exceeds the gap that it corrects, so the strength of the absorption near the edge is uncertain. Where that absorption is strong, the index is uncertain too, even at long wavelengths. In a magnet one shift for all transitions is crude, and those within an ion's own shell, which colour many such crystals, are missing. With Tl and Np, spin–orbit coupling could lower the edge by anything from almost nothing to about 1.2 eV, and no value from this spectrum is corrected for that. If p, d or f levels of Tl and Np form a band edge, spin–orbit coupling mixes them, which can brighten a weak or forbidden transition, though not one that parity forbids. r²SCAN misplaces the f levels of Np, so the transitions from or to them are unreliable.", "The remaining notes are on the crystal's structure and ground state.", "The ground state's band edges weren't searched for again with spin–orbit coupling, so its gap with that may be too wide."]}, "run_times": {"this_property": ["HSE06 single point with band energies, 2 runs (36 atoms, 12 k-points, bands at 7 k-points, spin-polarised): 11 to 12 min each on 32 vCPUs.", "PBEsol+U single point, 2 runs (36 atoms, 4 k-points, spin-polarised): 19 to 46 s each on 4 vCPUs (Intel Xeon).", "PBEsol+U single point (36 atoms, 4 k-points, spin-polarised): 94 s on 16 vCPUs (Intel Xeon).", "PBEsol+U search for the lowest filling of the orbitals (36 atoms, 4 k-points, spin-polarised, light settings): 8.1 min on 4 vCPUs (Intel Xeon).", "r²SCAN single point with independent-particle optics, 2 runs (36 atoms, 48 k-points, spin-polarised): 1.8 min (1 k-point for the optics, 106 empty bands) and 66 min (191 empty bands, k·p interpolation between the k-points) on 16 vCPUs.", "Together these used 31 vCPU-hours."]}}